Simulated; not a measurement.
{"subject": "Diffusion of one Zn adatom on graphene", "series": ["Adatoms on graphene, in which the adatom changes", "Zn adatoms on free-standing monolayers, in which the monolayer changes"], "substrate": "The cell has C₅₀ and one adatom, in 12.27 × 12.27 Å at 60°, and is 15.5 Å high. The sheet is free-standing, with no atom held, and its unstrained r²SCAN+rVV10 lattice constant is 2.455 Å. The clean slab was relaxed in each semilocal method, also from one random shake, which found nothing lower by over 0.02 eV.", "method": {"r²SCAN+rVV10": "Plane-wave PAW in the DFT code, with a cutoff of 450 eV (the middle of a smooth one), 4 × 4 k-points centred on Γ, Gaussian smearing of 0.05 eV extrapolated to zero, and a dipole correction. Spin is collinear, with a free moment. Each site and saddle is converged to 0.03 eV/Å on DFT's own forces, and each saddle's DFT curvature along its path is negative or nearly zero, unless a doubt says otherwise. Forces had an SCF tolerance of 1e-6 eV an atom, which is looser than the default. Each energy had the default, and the program's search for lower electronic states.", "rev-vdW-DF2": "Converged in the same way at its own lattice constant (+0.4%), with a cutoff of 420 eV. Its points began at r²SCAN+rVV10's, and it had no search of its own for other sites or paths.", "PBEsol": "Converged in the same way at its own lattice constant (+0.2%), with a cutoff of 420 eV. Its points began at r²SCAN+rVV10's, and it had no search of its own for other sites or paths.", "search": "The learned potential PET-MAD-S v1.6.0, corrected to this case's 23 r²SCAN+rVV10 points, proposed the structures. From 4 unlike places it found 1 site and traced 1 path between sites. Exchange with the surface's atoms isn't covered. Every energy here is DFT's, but which sites a saddle joins, and the stability of each point in other directions, rest on that corrected potential.", "left_out": "The energies have no zero-point or thermal part, and no spin–orbit coupling. The cell is neutral, and the surface has no defects but those named."}, "known_errors": ["Against 87 measured barriers on flat faces, mostly of metals, r²SCAN+rVV10's median error is 26% (0.08 eV), more often too high than too low, which misses our mark of 20%. Between cases that share an adatom or a substrate and differ by over 0.1 eV, it has the right order in 169 of 186 pairs, with a mean error of 47% of the mean difference. The measurements have errors too, and those of different laboratories sometimes differ severalfold. Only 9 of them aren't on metals (Ge(001), Si(001), TiO2(110), graphene), and there the median error is 31% (0.09 eV), or 26% in PBEsol.", "Against 26 measured adsorption energies of metal atoms, nearly all on metals, r²SCAN+rVV10's median error is 26% (0.53 eV; always guessing the measured median gives 15%), and it binds too strongly in 21. That misses our mark of 10%.", "A harder search from other starts, begun on another potential, was made for 10 random cases of this sort. It changed 1 of 8 barriers by over 0.03 eV (+0.03 eV), and 1 more had a value in only one of the searches. Rearranged structures are only met by chance, and it met one over 0.1 eV below the usual search's lowest in none of those cases. In one its lowest site was 0.4 eV (15%) higher.", "In 5 random cases on sheets, a wider cell changed barriers by a mean of 0.01 eV (2% of their mean size) and at most 0.02 eV, and adsorption energies by a mean of 0.03 eV (1% of their mean size) and at most 0.08 eV. In 1 case the larger cell gave no barrier."], "meanings": "An adsorption energy is from the clean slab and the free atom, and is negative where the atom binds. A barrier for hopping is the highest saddle on the lowest route that was found from the adatom's lowest site to a copy of it, less that site's energy. A structure counts as rearranged, and not as a site, if an atom of the slab has left its place, or if the adatom lies over 2 Å below where it would touch the slab from above (by covalent radii).", "doubts": ["Some of these results are doubtful; see the notes after them."], "energies_eV": {"barrier for hopping, in the easiest direction": {"r²SCAN+rVV10": 0.006, "rev-vdW-DF2": 0.005, "PBEsol": 0.007}, "adsorption energy": {"r²SCAN+rVV10": -0.146, "rev-vdW-DF2": -0.13, "PBEsol": -0.049}}, "agreement_between_methods": ["The barrier for hopping spans 0.002 eV among these 3 methods.", "The adsorption energy spans 0.097 eV among these 3 methods, or 90% of their mean size.", "They agree on the sign of each energy that more than one of them gives."], "rates_per_second": {"about": "At 25, 100, 250 and 400 °C, for crossing one copy of that saddle from the site that its barrier counts from, by transition-state theory with no tunnelling or recrossing. The prefactors haven't been checked against measurements, and an error of 0.1 eV in a barrier changes a rate 49-fold at 25 °C and 5.6-fold at 400 °C.", "hopping, in the easiest direction": {"prefactor": "6.2e12, 7.8e12, 1.1e13, 1.4e13 (assumed to be kT/h, so these rates may be tenfold off or more)", "note": "The barrier is under 3 kT from 25 °C in r²SCAN+rVV10, rev-vdW-DF2 and PBEsol. The motion is then no longer by separate hops, and the rate is only a scale.", "r²SCAN+rVV10": "4.9e12, 6.5e12, 9.5e12, 1.3e13", "rev-vdW-DF2": "5.1e12, 6.7e12, 9.8e12, 1.3e13", "PBEsol": "4.7e12, 6.3e12, 9.3e12, 1.2e13", "fastest_over_slowest": "1.1, 1.1, 1, 1"}}, "routes_in_r²SCAN+rVV10": {"barrier for hopping, in the easiest direction": "Routes of this height span the whole plane. On the corrected potential one of them has 1 move, of 2.5 Å, and advances by (2.5, 0.0) Å."}, "sites_and_saddles_in_r²SCAN+rVV10": {"lowest site": {"place": "a hexagon's centre", "nearest_neighbours_A": "1 C at 3.53, 1 C at 3.54, 2 C at 3.55, 1 C at 3.56, 1 C at 3.57", "height_over_the_clean_slab's_outermost_atom_A": 3.24, "most_displaced_atom_of_the_slab": "C, by 0.02 Å", "adatom's_Bader_charge_e": 0.02, "adatom's_Hirshfeld_moment_muB": 0.0, "change_in_the_work_function_eV": 0.12, "atoms_around_the_adatom_A": "Zn 0.00 0.00 0.00; C -1.20 0.68 -3.25; C 0.03 1.39 -3.25; C -1.20 -0.74 -3.26; C 1.26 0.68 -3.25; C 0.03 -1.45 -3.26; C 1.26 -0.74 -3.26"}, "saddle of the hop": {"energy_over_the_lowest_site_eV": 0.006, "place": "0.2 Å from a bond's middle", "nearest_neighbours_A": "1 C at 3.40, 1 C at 3.45, 1 C at 3.74, 1 C at 3.82, 1 C at 3.85, 1 C at 3.93, 1 C at 4.08", "height_over_the_clean_slab's_outermost_atom_A": 3.33, "most_displaced_atom_of_the_slab": "C, by 0.02 Å", "adatom's_Bader_charge_e": 0.02, "adatom's_Hirshfeld_moment_muB": 0.0, "change_in_the_work_function_eV": 0.1, "adatom's_rough_share_of_the_motion_along_the_path": 0.98, "atoms_around_the_adatom_A": "Zn 0.00 0.00 0.00; C -0.61 0.14 -3.35; C 0.62 -0.57 -3.34; C -0.61 1.56 -3.34; C 1.85 0.14 -3.33; C -1.83 -0.57 -3.34; C 0.62 -1.98 -3.34; C 0.62 2.27 -3.33; C 1.85 1.56 -3.33"}}, "clean_surface": {"work_function_eV": {"r²SCAN+rVV10": 4.27, "rev-vdW-DF2": 4.4, "PBEsol": 4.31}}, "free_atom": {"moment_muB": {"r²SCAN+rVV10": 0.0, "rev-vdW-DF2": 0.0, "PBEsol": 0.0}}, "notes_on_the_results": {"doubts": ["A barrier this small isn't resolved, and says only that the surface is flat to within about 0.01 eV."]}, "run_times": ["r²SCAN+rVV10 scan of a sheet's lattice constant in the DFT code (2 atoms): 6 s on 8 vCPUs (AMD EPYC).", "r²SCAN+rVV10 relaxation of a clean slab (50 atoms): 67 s on 16 vCPUs (AMD EPYC).", "search for sites and paths on the learned potential PET-MAD-S v1.6.0 (51 atoms): 68 s on 8 vCPUs (AMD EPYC).", "r²SCAN+rVV10 single points that steer the search in the DFT code, 6 runs (51 atoms): 40 to 89 s each on 16 vCPUs (AMD EPYC 9755, Intel Xeon, Intel Xeon 6975P-C).", "search for sites and paths on the learned potential PET-MAD-S v1.6.0, corrected to the DFT points so far, 4 runs (51 atoms): 63 to 168 s each on 8 vCPUs (AMD EPYC, Intel Xeon).", "r²SCAN+rVV10 points that settle a minimum, and its search for lower states, in the DFT code (51 atoms): 193 s on 16 vCPUs (AMD EPYC 9755).", "r²SCAN+rVV10 points that settle a saddle, and its search for lower states, in the DFT code, 3 runs (51 atoms): 192 to 346 s each on 16 vCPUs (Intel Xeon, Intel Xeon 6975P-C).", "r²SCAN+rVV10 single point of a clean slab, with the search for lower states, in the DFT code (50 atoms): 53 s on 16 vCPUs (AMD EPYC).", "r²SCAN+rVV10 states of a free atom in the DFT code (1 atoms): 23 s on 8 vCPUs (AMD EPYC).", "r²SCAN+rVV10 single points for the adatom's vibrations in the DFT code, 2 runs (51 atoms): 67 to 180 s each on 16 vCPUs (AMD EPYC, Intel Xeon Platinum 8175M).", "rev-vdW-DF2 scan of a sheet's lattice constant in the DFT code (2 atoms): 8 s on 8 vCPUs (AMD EPYC).", "rev-vdW-DF2 relaxation of a clean slab, 2 runs (50 atoms): 6 to 47 s each on 16 vCPUs (AMD EPYC).", "rev-vdW-DF2 single point of a clean slab, with the search for lower states, in the DFT code (50 atoms): 43 s on 16 vCPUs (AMD EPYC).", "rev-vdW-DF2 states of a free atom in the DFT code (1 atoms): 14 s on 8 vCPUs (AMD EPYC).", "rev-vdW-DF2 points that settle a minimum, and its search for lower states, in the DFT code (51 atoms): 107 s on 16 vCPUs (Intel Xeon 6975P-C).", "rev-vdW-DF2 points that settle a saddle, and its search for lower states, in the DFT code (51 atoms): 199 s on 16 vCPUs (Intel Xeon).", "PBEsol scan of a sheet's lattice constant in the DFT code (2 atoms): 5 s on 8 vCPUs (AMD EPYC).", "PBEsol relaxation of a clean slab, 2 runs (50 atoms): 5 to 38 s each on 16 vCPUs (AMD EPYC).", "PBEsol single point of a clean slab, with the search for lower states, in the DFT code (50 atoms): 46 s on 16 vCPUs (AMD EPYC).", "PBEsol states of a free atom in the DFT code (1 atoms): 11 s on 8 vCPUs (AMD EPYC).", "PBEsol points that settle a minimum, and its search for lower states, in the DFT code (51 atoms): 236 s on 16 vCPUs (Intel Xeon).", "PBEsol points that settle a saddle, and its search for lower states, in the DFT code (51 atoms): 151 s on 16 vCPUs (AMD EPYC 9755)."]}